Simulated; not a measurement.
{"formula": "Ag5Sb4", "space_group": "I4/mmm", "property": "orbital make-up of the electronic states", "method": {"name": "r²SCAN, with Löwdin's projections of the states", "program": "our DFT code", "known_error": "In our tests on 61 crystals, our DFT code and VASP agreed within 0.05 eV on a centre and 1 point on a share nine times in ten, but another choice of orbitals often changes a share by 10 to 60% of itself, and typically moves a centre by 0.1 eV, or by 0.3 for an early metal's d and 0.7 for a metal's p."}, "notes": ["Our DFT code projects the states on free atoms' orbitals, made orthogonal by Löwdin's method, and our own script averages over energy, so counts and shares are approximate.", "A shell's centre is the mean energy of the middle 80% of its filled states, over all its element's atoms, and its marks are the means around their 10% and 90% points. Its count includes its share of the bonds, so a formally empty shell has one too.", "Energies are from the Fermi level, and states are counted down to −12 eV, or −17 for Sb 5s and Sb 5p. A shell may have gaps between its marks, so its centre is a mean and needn't be a level. Weight in a distant band can pull a mark far out, and the centre too.", "Densities of states are of both spins, and are converged to about 5%, except beside narrow peaks and in dips. Those at the Fermi level are averaged over about 0.1 eV, so beside a steep edge they take in its tail.", "The rest of the states lies in shells that aren't named, such as most elements' outer s, or in no orbital, as between the atoms. Most metals' empty p shells aren't projected on, so their neighbours' counts and shares take in part of that weight.", "These states are calculated without spin–orbit coupling, which would split Sb 5p."], "structure": {"cell": {"a": 9.494, "c": 4.381}, "sites": [["Ag", "2a", 0, 0, 0], ["Ag", "8h", 0.3407, 0.3407, 0], ["Sb", "8i", 0.2995, 0, 0]], "relaxed_in": "r²SCAN", "starting_structure": "a calculated one from the Alexandria database"}, "values": {"filled_shells": {"Ag 4d": {"electrons_per_atom": 9.8, "centre_eV": -5.03, "lower_mark_eV": -6.0, "upper_mark_eV": -3.9}, "Sb 5s": {"electrons_per_atom": 1.9, "centre_eV": -9.07, "lower_mark_eV": -11.1, "upper_mark_eV": -3.0}, "Sb 5p": {"electrons_per_atom": 3.5, "centre_eV": -3.12, "lower_mark_eV": -6.6, "upper_mark_eV": -0.6}}, "states_at_the_fermi_level_per_eV_per_atom": 0.29, "mean_states_per_eV_per_atom_in_ranges_from_the_fermi_level": {"−1.5 to 0 eV": 0.42, "−0.3 to 0 eV": 0.35, "0 to 0.3 eV": 0.29, "0 to 1.5 eV": 0.35}, "shares_at_the_fermi_level_percent": {"Sb 5p": 69, "Ag 4d": 8, "Sb 5s": 5, "the rest": 18}, "states_at_the_fermi_level_per_eV_per_atom_of_its_element": {"Ag 4d": 0.043, "Sb 5s": 0.033, "Sb 5p": 0.45}}, "ground_state": {"method": "r²SCAN", "program": "our DFT code", "energy_above_hull_meV_per_atom": 145, "magnetic_order": "none"}, "notes_on_the_results": {"notes": ["Within 1.5 eV of the Fermi level the density of states, per eV and atom and averaged over about 0.1 eV, is highest (0.58) at −1.10 eV. Within 1.5 eV of the Fermi level it is lowest (0.29) at +0.20 eV."]}, "run_times": {"this_property": ["Our DFT code, r²SCAN single point with density of states (9 atoms, 9×9×9 k-mesh, 17×17×17 k-mesh for the density of states): 27 s on 16 vCPUs (AMD EPYC)."]}}